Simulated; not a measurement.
{"formula": "Sr3P4", "space_group": "Fdd2", "property": "point defect", "of": {"defect": "interstitial H"}, "method": {"name": "HSE06 supercell at one k-point, with the atoms held where r²SCAN+rVV10 left them after a search in PBEsol, and corrected for its size", "program": "VASP 6.6.1, with our DFT code for the band gap and the permittivities, and pydefect 0.10.1 for the correction", "known_error": "This sort of defect wasn't checked systematically, but donors' levels deeper than 0.1 eV were 0.3 eV from measured ones on average, and anion vacancies' 0.5 eV."}, "notes": ["Charges from +1 to −1 were calculated, in a supercell of 56 atoms whose images lie 11.7 Å apart. There, at one mean-value k-point, away from Γ, VASP relaxed 13 defect structures with PBEsol, and then, with r²SCAN+rVV10, the best at each charge that the defect held. A relaxation stops, often at its first step in the second functional, once it is predicted to gain under 4 meV more in the first or 8 meV in the second, and that gain is counted. One that runs out of steps may have up to 50 meV left. The size correction (after Kumagai and Oba) uses a static permittivity of 12.3 to 16.3 by axis.", "Only its likeliest places were calculated, so a lower one may have been missed. Only the nearest neighbours are listed, so longer bonds may be left out."], "caution": "The crystal's structure or ground state is in some doubt; see the notes after the results.", "values": {"host_band_gap_eV": 1.5, "stable_charges": [1, -1], "transition_levels": [{"charges": "+1/-1", "above_valence_band_eV": 0.9, "below_conduction_band_eV": 0.59}]}, "structure": {"cell": {"a": 14.26, "b": 17.33, "c": 5.833}, "sites": [["Sr", "8a", 0, 0, 0], ["Sr", "16b", 0.0022, 0.1684, 0.5048], ["P", "16b", 0.0808, 0.4988, 1.002], ["P", "16b", 0.0915, 0.1726, 0.9948]], "relaxed_in": "r²SCAN+rVV10", "starting_structure": "a measured one from the Crystallography Open Database"}, "ground_state": {"method": "r²SCAN+rVV10", "program": "our DFT code", "energy_above_hull_meV_per_atom": 0, "magnetic_order": "none"}, "notes_on_the_results": {"notes": ["VASP then ran HSE06 on four of the defect's structures and on the perfect cell, with the atoms held. Those are the states that were stable in r²SCAN or might become so, and the hybrid hasn't tested any other charge. The valence-band top is the perfect cell's highest level, moved by r²SCAN's step from its k-point to the true top, and the gap of 1.5 eV is HSE06's by our DFT code.", "As the Fermi level rises through the gap, the defect's charge goes from +1 to −1. (+1/−1) lies 0.90 eV above the valence-band top and 0.59 eV below the conduction-band bottom. It takes more than one electron at once (negative U), and there the charge 0 lies 0.18 eV higher.", "Counting from the valence-band top, the study from r²SCAN+rVV10's energies, in the same gap, has (+1/−1) at 0.89 eV.", "At a charge of +1, it has 1 P at 1.45 Å. At a charge of −1, it has 1 P at 1.48 Å.", "The remaining notes are on the crystal's structure and ground state.", "At its size, the gap in r²SCAN+rVV10 is typically 20 to 40% too narrow, by our tests, and can be under half the real one."]}, "run_times": {"this_property": ["Our DFT code, r²SCAN single point, 2 runs (14 atoms): 14 s (24 k-points) and 38 s (160 k-points) on 4 vCPUs (AMD EPYC).", "Our DFT code, r²SCAN single point with band energies (14 atoms, 24 k-points, bands at 45 k-points): 9 s on 16 vCPUs (AMD EPYC).", "Our DFT code, r²SCAN single point with band energies, 3 runs (14 atoms): from 17 s (24 k-points, bands at 15 k-points) to 23 s (24 k-points, bands at 26 k-points) on 4 vCPUs (AMD EPYC), summing to 60 s.", "Our DFT code, HSE06 single point with band energies (14 atoms, 75 k-points, bands at 4 k-points): 4.7 min on 16 vCPUs (AMD EPYC).", "Our DFT code, r²SCAN DFPT Γ-point phonons, permittivity and Born charges with their ground state (14 atoms, 81 k-points, further k-points of its own for the field's response): 76 s on 16 vCPUs (AMD EPYC).", "pydefect, finite-size charge corrections, 22 runs: 2 to 4 s each on 4 vCPUs (AMD EPYC), summing to 56 s.", "Its runs, timed or not, include those on the perfect crystal, and the semilocal search for the defect's structures."]}}